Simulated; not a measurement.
{"formula": "Ta4C2PS", "space_group": "P-6m2", "property": "plasma frequency and Fermi velocity", "method": {"name": "r²SCAN", "program": "The DFT code and BoltzTraP2 26.3.1", "known_error": "In our tests on 28 metals, its plasma frequencies missed the measured ones by 13% in the median and were mostly too high, most of all in the magnets Fe and FeSn, at 1.7 and 2.6 times the measured."}, "notes": ["BoltzTraP2 interpolated the bands from 176 irreducible k-points. The sums over the Fermi surface are at 300 K, without spin–orbit coupling. The plasma frequency is Drude's, unscreened. All electrons are taken to have one mean free path λ, which isn't calculated. Correlations that make electrons heavier are left out."], "structure": {"cell": {"a": 3.306, "c": 11.464}, "sites": [["Ta", "2g", 0, 0, 0.3429], ["Ta", "2h", "1/3", "2/3", 0.1499], ["C", "2i", "2/3", "1/3", 0.2502], ["P", "1a", 0, 0, 0], ["S", "1d", "1/3", "2/3", 0.5]], "relaxed_in": "r²SCAN", "starting_structure": "a calculated one from the Open Quantum Materials Database"}, "values": {"plasma_frequency_eV": 5.03, "rms_fermi_velocity_1e5_m_per_s": 6.52, "resistivity_times_mean_free_path_1e-16_ohm_m2": 13.6, "lowest_plasma_frequency_eV": 3.54, "highest_plasma_frequency_eV": 5.63, "resistivity_times_mean_free_path_along_best_axis_1e-16_ohm_m2": 10.9, "resistivity_times_mean_free_path_along_worst_axis_1e-16_ohm_m2": 26.7}, "ground_state": {"method": "r²SCAN", "program": "dft", "energy_above_hull_meV_per_atom": 89, "magnetic_order": "none"}, "notes_on_the_results": {"notes": ["The plasma frequency is 5.63 eV in the ab plane and 3.54 along c, with a root mean square of 5.03. On their own k-mesh, these sums have 0.31 states per eV and atom at the Fermi level.", "The resistivity times λ is 10.9 × 10⁻¹⁶ Ω m² in the ab plane and 26.7 along c, with a harmonic mean of 13.6."]}, "run_times": {"this_property": ["r²SCAN single point with band energies, 2 runs (8 atoms, 576 k-points): 27 s (bands at 72 k-points) and 36 s (bands at 176 k-points) on 4 vCPUs (Intel Xeon).", "r²SCAN single point with band energies (8 atoms, 576 k-points, bands at 320 k-points): 12 s on 16 vCPUs (AMD EPYC).", "BoltzTraP2, band interpolation and Boltzmann transport, 2 runs (8 atoms, 6 bands): 8 s (72 irreducible k-points) and 8 s (176 irreducible k-points) on 4 vCPUs (AMD EPYC).", "Together these used 8.5 vCPU-minutes."]}}